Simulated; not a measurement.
{"formula": "RbKH2", "space_group": "R-3m", "property": "refractive index and optical absorption", "method": {"name": "r²SCAN by independent particles, moved to HSE06's gap, without excitons, local fields, phonons or spin–orbit coupling", "program": "dft", "known_error": "In our tests on 54 crystals with direct gaps over 1.2 eV, it missed the refractive index measured below the gap by 3% on average, while Abbe numbers were about a quarter too high, and absorption near the edge was often only half the measured."}, "notes": ["The remaining notes are on the crystal's structure and ground state.", "The gap in r²SCAN is typically 20 to 30% too narrow, by our tests."], "structure": {"cell": {"a": 4.118, "c": 20.262}, "sites": [["Rb", "3a", 0, 0, 0], ["K", "3b", 0, 0, 0.5], ["H", "6c", 0, 0, 0.2457]], "relaxed_in": "r²SCAN", "starting_structure": "a calculated one from the Alexandria database"}, "values": {"refractive_index_at_long_wavelengths": 1.59, "electronic_permittivity": 2.54, "refractive_index_at_589_nm": 1.64, "birefringence_at_long_wavelengths": 0.001, "birefringence_at_589_nm": 0.001, "abbe_number": 17, "onset_of_direct_absorption_at_1_per_μm_eV": 4.14, "onset_above_band_gap_eV": 0.0, "onset_of_direct_absorption_at_10_per_μm_eV": 4.29, "direct_absorption_at_589_nm_per_μm": 0, "efficiency_of_an_ideal_solar_cell_0.5_μm_thick_by_direct_absorption_percent": 0.0}, "ground_state": {"method": "r²SCAN", "program": "dft", "energy_above_hull_meV_per_atom": 4, "magnetic_order": "none"}, "notes_on_the_results": {"notes": ["Every transition is moved up by 0.59 eV, which makes the least direct gap 4.13 eV, as in HSE06. That is also its band gap.", "The transition across r²SCAN's least direct gap, at Γ, is allowed: its Kane energy 2|p|²/m is 2.43 eV, as a mean over polarisations (0.00 across c and 7.3 along c).", "The polarisations' onsets lie close together: their spread, from where one reaches 1 per μm to where all do, is 0.01 eV.", "Up to 11 eV, the mean ε₂, smoothed by 0.1 eV, has peaks of 2.8 at 5.5 eV, 3.3 at 6.8 eV, 3.1 at 8.6 eV and 1.1 at 10.3 eV.", "The onsets share the error of HSE06's gap. In our tests on crystals other than halides to which it gave 4 to 6 eV, HSE06 missed 14 measured band gaps by 0.4 eV on average, nearly always too narrow, and 28 edges of absorption by as much, either way."]}, "run_times": {"this_property": ["HSE06 single point with band energies (4 atoms, 64 k-points, bands at 1 k-point): 8 s on 16 vCPUs (Intel Xeon).", "r²SCAN single point with independent-particle optics (4 atoms, 196 k-points, 29 bands, k·p interpolation between the k-points): 20 s on 4 vCPUs (Intel Xeon).", "r²SCAN single point with independent-particle optics (4 atoms, 196 k-points, 1 k-point for the optics, 10 empty bands): 6 s on 4 vCPUs (Intel Xeon).", "Together these used 3.9 vCPU-minutes."]}}